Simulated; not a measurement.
{"formula": "V2CoPt8", "space_group": "C2/m", "property": "relaxed structure and formation energy", "method": {"name": "r²SCAN", "program": "our DFT code", "known_error": "On magnetic metals in our tests, it missed measured formation enthalpies by 0.08 eV per atom and volumes by 2% on average. Its competing phases and elements may have used any of our builds. Put on one zero, their energies agreed within 0.13 meV per atom in nine of ten, but about one magnetic run in fifty ended in another state."}, "notes": ["A learned potential took the relaxation's first steps, and DFT finished it. No distortion of lower symmetry was looked for, except any that an order of spins or orbitals brings, so the crystal may be unstable against one.", "The values with spin–orbit coupling rest on a further run, with no atom moved and the spins started along c. All the others leave it out. In our tests on six compounds, our DFT code and VASP differed by 0.01 eV per atom on average in the coupling's effect on the formation energy.", "The hull is built from a list of measured and predicted phases of these elements, in the same method. Most of those were relaxed by a learned potential and then loosely by DFT, which in a few left the potential's cell as it was.", "In our tests the cohesive energies of 22 transition metals missed by 0.4 eV per atom on average, and a compound carries its elements' errors in proportion.", "The states at the Fermi level are averaged over about 0.1 eV.", "A label such as Pt1 counts that element's sites, in the structure's order.", "The formation energy is relative to bcc V, ferromagnetic fcc Co (lower in r²SCAN than its usual form) and fcc Pt.", "Our list of phases has no other structure of this formula, so none was compared.", "r²SCAN puts the magnetic metals Cr, Fe and Co too low in energy beside many of their compounds, so one that has been made can seem unstable, most of all where that element is among its competing phases. In our tests, the formation energies of CoSb, Co₂P, Zr₂Co, HfCo₂, FeGe, FeSi and Cr₃Si lay about 0.1 to 0.2 eV per atom above measured ones, but those of Pt's alloys with Cr or Fe (CrPt₃, FePt, FePt₃ and Fe₃Pt) lay about as far below.", "r²SCAN can give a metal moments that are too large, or that the real one lacks, and can choose the wrong order."], "values": {"formation_energy_eV_per_atom": -0.369, "energy_above_hull_meV_per_atom": 61, "cohesive_energy_eV_per_atom": 5.78, "band_gap_eV": 0.0, "states_at_fermi_level_per_eV_per_atom": 0.78, "unenhanced_sommerfeld_coefficient_mJ_per_K2_per_mol_of_atoms": 1.83, "density_g_per_cm3": 17.75, "volume_Å3_per_atom": 14.64, "magnetic_order": "ferrimagnetic", "kind_of_order_is_decided_in_this_method": true, "net_moment_μB_per_formula_unit": 0.4, "formation_energy_with_spin_orbit_eV_per_atom": -0.354, "band_gap_with_spin_orbit_eV": 0.0, "states_at_fermi_level_with_spin_orbit_per_eV_per_atom": 0.78, "dimensions_of_bonding": 3, "is_polar": false, "nearest_neighbours_Å": {"V–Pt": 2.65, "Co–Pt": 2.7}, "neighbours": {"V": "10 Pt at 2.65 to 2.73 Å and 2 V at 2.89 Å [cuboctahedron]", "Co": "12 Pt at 2.70 to 2.81 Å [cuboctahedron]", "Pt1": "3 V (2 at 2.67 and 1 at 2.70 Å), 8 Pt at 2.68 to 2.96 Å and 1 Co at 2.78 Å [cuboctahedron]", "Pt2": "3 V (1 at 2.65 and 2 at 2.73 Å), 1 Co at 2.70 Å and 8 Pt (2 at 2.72, 3 at 2.74 and 3 at 2.76 Å) [cuboctahedron]", "Pt3": "3 V (2 at 2.66 and 1 at 2.71 Å), 7 Pt at 2.68 to 2.85 Å and 2 Co at 2.81 Å [cuboctahedron]", "Pt4": "1 V at 2.68 Å, 9 Pt at 2.72 to 2.85 Å and 2 Co at 2.75 Å [cuboctahedron]"}, "shortest_distances_of_other_pairs_Å": {"V–Co": 3.85, "Co–Co": 3.88}, "lowest_mixture_of_other_formulas": [{"formula": "VPt3", "space_group": "Pm-3m", "share_of_atoms": 0.455, "formation_energy_eV_per_atom": -0.524, "structure_is_from": "the Materials Project"}, {"formula": "VCo2Pt6", "space_group": "Fmmm", "share_of_atoms": 0.409, "formation_energy_eV_per_atom": -0.339, "structure_is_by_analogy": true}, {"formula": "VPt5", "space_group": "Cmmm", "share_of_atoms": 0.136, "formation_energy_eV_per_atom": -0.39, "structure_is_from": "Alexandria"}], "energy_above_that_mixture_meV_per_atom": 61}, "structure": {"cell": {"a": 13.939, "b": 3.878, "c": 6.196, "beta": 105.92}, "sites": [["V", "4i", 0.2746, 0, 0.3505], ["Co", "2a", 0, 0, 0], ["Pt", "4i", 0.099, 0, 0.4556], ["Pt", "4i", 0.1804, 0, 0.9158], ["Pt", "4i", 0.3571, 0, 0.8012], ["Pt", "4i", 0.454, 0, 0.2698]], "relaxed_in": "r²SCAN", "before_relaxation": {"source": "a calculated one from the Alexandria database", "space_group": "C2/m", "cell": {"a": 14.002, "b": 3.904, "c": 6.226, "beta": 106.24}, "sites": [["V", "4i", 0.2771, 0, 0.3477], ["Co", "2a", 0, 0, 0], ["Pt", "4i", 0.1, 0, 0.4546], ["Pt", "4i", 0.1806, 0, 0.9134], ["Pt", "4i", 0.3561, 0, 0.7997], ["Pt", "4i", 0.4547, 0, 0.2678]]}}, "run_times": {"relaxation_and_ground_state": ["The learned potential PET-OMat, first guess at the structure, which DFT may not use (11 atoms): 9 s on 4 vCPUs (AMD EPYC).", "Our DFT code, r²SCAN single point, 2 runs (11 atoms): 10 s (225 k-points, light settings) and 29 s (72 k-points, spin-polarised) on 4 vCPUs.", "Our DFT code, r²SCAN single point, 20 runs (spin-polarised): from 8 s (11 atoms, 225 k-points, light settings) to 4.2 min (22 atoms, 144 k-points, light settings) on 16 vCPUs, summing to 20 min.", "Our DFT code, r²SCAN relaxation, 4 runs (spin-polarised): from 20 s (11 atoms, 240 k-points, 6 steps) to 2.9 min (11 atoms, 600 k-points, 7 steps) on 16 vCPUs, summing to 4.8 min.", "Our DFT code, r²SCAN single point with band energies (11 atoms, 588 k-points, bands at 404 k-points, spin-polarised): 86 s on 16 vCPUs (Intel Xeon).", "Our DFT code, r²SCAN single point with density of states (11 atoms, 135 k-points, 1,080-point k-mesh for the density of states, spin-polarised): 28 s on 16 vCPUs (Intel Xeon).", "Our DFT code, r²SCAN+SOC single point with density of states (11 atoms, 135 k-points, 1,080-point k-mesh for the density of states): 2.9 min on 16 vCPUs (Intel Xeon).", "Together these used 7.8 vCPU-hours."]}}